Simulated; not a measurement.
{"film": "amorphous In–Nb oxide (In:Nb = 5:1)", "defect": "one added H", "series": "Added H atoms in amorphous In–Nb oxide (In:Nb = 5:1), from site to site", "method": "Plane-wave PAW DFT in our DFT code, at the one k-point (¼, ¼, ¼) and at the film's own fixed lattice. r²SCAN found the structures, with the middle of a smooth cutoff at 330 eV in the searches and then at 540 eV. HSE06, DD-PBE0 and HISS are single points at those structures, at 510 eV. DD-PBE0 has 1/ε∞ = 0.242 of exact exchange, by the film's calculated ε∞, and HISS is a double range-separated hybrid. An even number of electrons was relaxed without spin, and then tested for a lower magnetic state in r²SCAN, but in the hybrids' single points only at saddles with a narrow gap, and where Nb has about a fifth or more of r²SCAN's highest filled level. \"HSE06, relaxed\" is no single point, but has each structure converged again in HSE06. At each charge DFT relaxed starting structures about the site, and for a full shell that stayed there a learned potential proposed more. The lowest form at the site was taken, which needn't be the lowest in the cell. Where hops were searched, it then settled, step by step, into any lower minimum that it reaches with its electrons kept, either over less than 0.2 eV or, if that minimum is no hop away, by a way no higher than its lowest hop. Values are for the settled form unless they say otherwise. No search was made for single electrons on one or two Nb ions, which r²SCAN may not hold. H was searched throughout one sphere, of radius 3.5 Å about an O, so its forms lie at different places. At +1 it's a hydroxyl. At −1 it was searched as H⁻ on metal, and separately as a hydroxyl beside two electrons that metals trap within 4.2 Å of the H, and a level takes the lower of those in each method unless it says otherwise. That second search mostly began by drawing two metals together as the O between them made way, or by making room for a lone pair on any Sn, Sb or Ge. It had no learned potential, hops or settling, so how fast its form arises is unknown, and charge 0 wasn't started from it. A hop moves an O or H by over 1.5 Å to another site, or changes what an H is bonded to. It keeps any trapped electrons at every minimum and saddle on its way, and in r²SCAN has a barrier back of at least 0.15 eV. Its barrier is r²SCAN's highest saddle over the start, with no zero-point energy or correction for images. Where it has several, those within 0.1 eV of that one were tested too, and some lower ones, as where its prefactor is large. Its rate adds the waiting time over any of them that lengthens the wait by a quarter or more in some method. An untested one may still be the slowest. A rate is along that one way, and counts no time in any minimum but the start. A hop's end may fall further. A single hop may be undone, so these aren't the activation energies of diffusion. Climbing-image nudged elastic bands (NEBs) ran towards the likeliest neighbouring minima. A saddle was sought at each hump, and any that converged was relaxed down both sides, until saddles, or NEBs with no hump, joined the two ends, or a few rounds had run. The lowest hops found are given, with each sort of end in turn. Rates are from harmonic transition-state theory with quantum modes and no thermal expansion, times Skodje and Truhlar's tunnelling factor for a parabolic barrier. A prefactor is one saddle's rate divided by exp(−barrier/kT), so it includes the zero-point energy, which the barrier leaves out. Every method's rate has r²SCAN's prefactor, in which any other mode within 15 cm⁻¹ of zero counts as 15. The modes are the whole cell's, at the lower cutoff. Structures and charges are r²SCAN's. A metal counts as bonded to O and to H within 2.65 and 2.45 Å for In and 2.65 and 2.35 Å for Nb. A bond to O is broken or made if it passes that by 0.15 Å on both sides. Coordinates are in Å from the O, the vacant site, the H or the middle of two H.", "film's_making": "The film is modelled by 6 cubic and periodic cells of 160 atoms, with no surface and no hydrogen of their own. They're fully oxidised (In at +3, Nb at +5), so no cation dopes them, and they have no carriers. A learned potential cooled each from a melt, at 30 K/ps from 1,900 to 700 K, at no pressure. Its cations began mixed at random, and cells so small can't show whether they would separate. r²SCAN relaxed the cells to zero pressure, though a cube keeps a shear stress, mostly of 1 to 2 GPa, and aged them: it put a vacancy (neutral, and +2) or a proton at each O, or a hydride beside each metal atom, relaxed, undid that and relaxed again, and kept forms that were over 0.04 eV lower with no O–O or metal–metal bond. A wider search can still find lower ones. A sputtered or ALD film isn't made so, and its structure may differ.", "known_errors": "A random sample of defects was repeated, across some tens of amorphous oxides of In or Sn with various other cations. At the same structures, 55 r²SCAN barriers differed in VASP by 0.04 eV (root mean square; 5% of their mean). Against the RPA at the same structures, 227 barriers differed by 14% of their mean in r²SCAN, 8% in HSE06, 7% in DD-PBE0 and 18% in HISS (root mean squares). On average r²SCAN's were 7% lower, and HISS's 7% higher. The following tests are of the same methods in amorphous In–Ga–Zn oxides, and not in this film. At 34 sites r²SCAN's search was repeated with twice the effort and another seed. Of their 50 lowest barriers, 37 stayed within 0.05 eV. The rest moved by a median of 24%, and three several-fold, mostly as the defect began in another form. At the full cutoff and with opposite finite differences, 12 hops' r²SCAN prefactors moved by 0.08 of a decade (root mean square; 20%), but the harmonic approximation itself wasn't tested. Converged again in cells eight times as large, in r²SCAN at the lower cutoff, 61 barriers moved by 0.10 eV (root mean square; 12% of their mean), and most where the defect rearranges the film widely. Nine more had saddles whose filled level lay over r²SCAN's conduction edge or within 0.3 eV of it, and at least four of those ionised. Even with their electrons kept at the defect, the nine fell by 25% on average (17% in HSE06 at those structures), and two by over 75%. ", "lab_check": "Nothing that this method gives for defects in this film has been checked against measurements. Against six measured amorphous oxides with Sn or Mg, HSE06's gaps were on average 31% too narrow, and HISS's and DD-PBE0's 12 and 15% off (root mean squares). What follows is of the same method in oxides of In, Ga and Zn alone. We found no measurement of single hops in a film, or of H⁻'s, so only H⁺'s long-range diffusion was tested. For H⁺ in crystalline In₂O₃, HSE06's diffusivity at 450 °C was 6 times the measured one, within our bar of 30 times, but its activation energy was 44% (0.21 eV) too high, which misses our bar of 25%. In amorphous InGaZnO₄, HSE06's diffusivity (a geometric mean of eight cells) was off from four measured ones by a factor of 12 (from the logarithms' root mean square), within the bar of 30, being about 12 times too low at 100 °C and 19 times too high at 400. Its activation energy was 54% (0.44 eV) over the slope through those four, which misses the bar of 25%, and the other methods' were 46 to 68% over. The search was widened after the first comparison, in which HSE06 had a factor of 14 and 61%. The four are from one study, by way of a later paper's figure, of films rich in H whose ratio we took to be 1:1:1, and don't lie on one line: deuterium's slope up to 200 °C is 0.89 eV, and H's from 300 °C is 1.29. In crystalline ZnO, where we set no bar as measured slopes disagree, HSE06's diffusivity at 300 °C was about 85 times two measured ones, which traps may lower. Models of films' anneals and transistors' drift that were built on like calculations have missed their tests against measurements.", "cell": {"atoms": "In50 Nb10 O100", "side_Å": 12.75, "film's_density_g/cm³": 6.45}, "site": "cell 1, site 81, an O that was chosen at random, apart from its cell's others", "charges": [{"charge": "+1", "start": {"hydrogen_is": "a hydroxyl", "hydrogen": [{"nearest_O_Å": 0.981, "next_O_Å": 1.96, "between_those_O_Å": 2.92, "nearest_O's_metals": "In at 2.14 Å (6 O), In at 2.16 Å (6 O), In at 2.39 Å (6 O)", "Bader_charge_e": 0.59}]}, "search": "18 relaxations at neighbouring places, 18 NEBs and 20 saddles", "hops": [{"hop": "the proton moves to another O", "saddles_on_the_way": 2, "H_moves_Å": [2.14], "film's_change": {"furthest_move": "In by 0.64 Å", "move_over_0.5_Å": "2 In", "bonds_broken": "2 In–O and 1 Nb–O", "bonds_made": "2 In–O"}, "saddle": {"its_unstable_mode_moves_most": "H", "hydrogen": [{"nearest_O_Å": 1.165, "next_O_Å": 1.3, "between_those_O_Å": 2.45, "nearest_O's_metals": "In at 2.12 Å (6 O), In at 2.20 Å (5 O), In at 2.23 Å (5 O)", "Bader_charge_e": 0.61}], "atoms_within_3.5_Å_of_the_moving_H_xyz": "H 0.00 0.00 0.00; O -0.44 -0.94 -0.54; O 0.52 1.13 0.35; In 0.07 0.29 -2.33; In 1.89 0.18 1.73; In -2.32 -1.15 0.40; O -1.96 0.32 1.90; In 1.19 -2.42 -0.63; O 0.64 -1.35 2.39; In -1.32 2.31 1.21; O 1.82 -0.85 -2.12; O 2.71 -1.35 0.47; O -1.56 2.54 -0.98; In 2.13 2.25 -0.68; O -3.32 0.65 -0.40; O 0.97 2.23 -2.44; O -1.88 0.46 -2.85", "imaginary_wavenumber_cm⁻¹": 684}, "end": {"hydrogen_is": "a hydroxyl", "hydrogen": [{"nearest_O_Å": 0.996, "next_O_Å": 1.72, "between_those_O_Å": 2.7, "nearest_O's_metals": "In at 2.19 Å (6 O), In at 2.27 Å (6 O), In at 2.39 Å (6 O)", "Bader_charge_e": 0.6}]}, "end_over_the_start_eV": {"r²SCAN": 0.2, "HSE06": 0.13, "DD-PBE0": 0.14, "HISS": 0.08, "HSE06, relaxed": 0.11}, "barrier_eV": {"r²SCAN": 0.44, "HSE06": 0.43, "DD-PBE0": 0.44, "HISS": 0.46, "HSE06, relaxed": 0.42}, "barrier's_range_across_methods": {"eV": 0.04, "percent_of_their_mean": 9}, "repeats": [{"method": "Exact exchange with RPA correlation in our DFT code, on r²SCAN's orbitals, with a screening cutoff of 200 eV and at the same k-point and structures. The program warns of so coarse a mesh, but in one InGaZnO₄ cell a 2×2×2 one moved a level and two barriers by under 0.01 eV (about 1% of a barrier).", "barrier_eV": 0.51}], "zero-point_change_eV": -0.12, "other_saddles_that_slow_it": [{"over_r²SCAN's_highest_eV": {"r²SCAN": -0.09, "HSE06": -0.02, "DD-PBE0": -0.03, "HISS": 0.05}, "imaginary_wavenumber_cm⁻¹": 854, "zero-point_change_eV": -0.14, "prefactor_THz": {"100 °C": 330.0, "250 °C": 120.0, "400 °C": 67.0}}], "rates": {"100 °C": {"prefactor_THz": 250.0, "log10_of_the_rate_per_second": {"r²SCAN": 8.4, "HSE06": 8.4, "DD-PBE0": 8.4, "HISS": 7.6, "HSE06, relaxed": 8.6}, "range_in_decades": 1.0, "H's_rate_over_D's": 3.8}, "250 °C": {"prefactor_THz": 88.0, "log10_of_the_rate_per_second": {"r²SCAN": 9.6, "HSE06": 9.6, "DD-PBE0": 9.6, "HISS": 9.0, "HSE06, relaxed": 9.7}, "range_in_decades": 0.7, "H's_rate_over_D's": 2.7}, "400 °C": {"prefactor_THz": 50.0, "log10_of_the_rate_per_second": {"r²SCAN": 10.3, "HSE06": 10.3, "DD-PBE0": 10.2, "HISS": 9.8, "HSE06, relaxed": 10.4}, "range_in_decades": 0.5, "H's_rate_over_D's": 2.2}}, "notes": ["Its rates, and H's over D's (in r²SCAN), count the other saddle given too, while the barrier and the prefactor beside them are those of r²SCAN's highest alone. A height over it is from single points at both saddles, as the search left them, with spin tested only at a narrow gap. Relaxed HSE06 takes HSE06's."]}, {"hop": "the proton moves to another O", "saddles_on_the_way": 1, "H_moves_Å": [1.61], "film's_change": {"furthest_move": "O by 0.49 Å", "bonds_broken": "2 In–O"}, "saddle": {"its_unstable_mode_moves_most": "H", "hydrogen": [{"nearest_O_Å": 1.178, "next_O_Å": 1.29, "between_those_O_Å": 2.4, "nearest_O's_metals": "In at 2.11 Å (6 O), In at 2.12 Å (6 O), In at 2.40 Å (6 O)", "Bader_charge_e": 0.59}], "atoms_within_3.5_Å_of_the_moving_H_xyz": "H 0.00 0.00 0.00; O 0.84 -0.66 0.49; O -1.12 0.64 0.03; In -0.76 -0.60 1.89; In 2.28 0.76 -0.11; In -1.98 -0.73 -1.35; O 1.00 1.72 -1.57; O -1.38 -2.26 0.29; O -0.32 -0.87 -2.53; In -0.92 2.74 -0.62; O 1.98 2.08 1.58; O 3.02 -0.89 -1.24; In 1.44 -1.95 -2.40", "imaginary_wavenumber_cm⁻¹": 988}, "end": {"hydrogen_is": "a hydroxyl", "hydrogen": [{"nearest_O_Å": 0.975, "next_O_Å": 2.0, "between_those_O_Å": 2.75, "nearest_O's_metals": "In at 2.22 Å (6 O), In at 2.25 Å (6 O), In at 2.33 Å (6 O)", "Bader_charge_e": 0.58}]}, "end_over_the_start_eV": {"r²SCAN": 0.19, "HSE06": 0.14, "DD-PBE0": 0.14, "HISS": 0.1, "HSE06, relaxed": 0.13}, "barrier_eV": {"r²SCAN": 0.63, "HSE06": 0.61, "DD-PBE0": 0.62, "HISS": 0.67, "HSE06, relaxed": 0.62}, "barrier's_range_across_methods": {"eV": 0.05, "percent_of_their_mean": 9}, "zero-point_change_eV": -0.11, "rates": {"100 °C": {"prefactor_THz": 150.0, "log10_of_the_rate_per_second": {"r²SCAN": 5.7, "HSE06": 5.9, "DD-PBE0": 5.8, "HISS": 5.2, "HSE06, relaxed": 5.8}, "range_in_decades": 0.7, "H's_rate_over_D's": 5.0}, "250 °C": {"prefactor_THz": 42.0, "log10_of_the_rate_per_second": {"r²SCAN": 7.6, "HSE06": 7.7, "DD-PBE0": 7.7, "HISS": 7.2, "HSE06, relaxed": 7.6}, "range_in_decades": 0.5, "H's_rate_over_D's": 3.0}, "400 °C": {"prefactor_THz": 23.0, "log10_of_the_rate_per_second": {"r²SCAN": 8.6, "HSE06": 8.8, "DD-PBE0": 8.7, "HISS": 8.4, "HSE06, relaxed": 8.7}, "range_in_decades": 0.4, "H's_rate_over_D's": 2.4}}}, {"hop": "the proton moves to another O", "saddles_on_the_way": 2, "at_the_highest": "H turns on its O", "H_moves_Å": [3.4], "film's_change": {"furthest_move": "O by 0.77 Å", "move_over_0.5_Å": "2 O and 1 In", "bonds_broken": "4 In–O", "bonds_made": "2 In–O"}, "saddle": {"its_unstable_mode_moves_most": "H", "hydrogen": [{"nearest_O_Å": 0.962, "next_O_Å": 2.15, "between_those_O_Å": 3.06, "nearest_O's_metals": "In at 2.07 Å (6 O), In at 2.12 Å (6 O)", "Bader_charge_e": 0.54}], "atoms_within_3.5_Å_of_the_moving_H_xyz": "H 0.00 0.00 0.00; O -0.11 0.93 -0.23; O 0.56 -1.71 1.18; In 2.11 -0.74 -0.08; In -1.75 1.26 0.99; O -2.20 -0.71 -0.56; O 0.86 -1.64 -1.56; In -0.80 -2.30 -0.46; In 1.38 2.26 -0.93; O -0.19 0.92 2.70; O 2.57 1.13 0.65; O 2.20 0.65 -2.02; In 0.63 -0.41 -3.22", "imaginary_wavenumber_cm⁻¹": 454}, "end": {"hydrogen_is": "a hydroxyl", "hydrogen": [{"nearest_O_Å": 0.976, "next_O_Å": 1.84, "between_those_O_Å": 2.73, "nearest_O's_metals": "In at 2.24 Å (6 O), Nb at 2.33 Å (6 O)", "Bader_charge_e": 0.57}]}, "end_over_the_start_eV": {"r²SCAN": 0.12, "HSE06": 0.02, "DD-PBE0": 0.02, "HISS": -0.07, "HSE06, relaxed": 0.02}, "barrier_eV": {"r²SCAN": 0.78, "HSE06": 0.74, "DD-PBE0": 0.75, "HISS": 0.76, "HSE06, relaxed": 0.76}, "barrier's_range_across_methods": {"eV": 0.04, "percent_of_their_mean": 5}, "zero-point_change_eV": -0.03, "rates": {"100 °C": {"prefactor_THz": 74.0, "log10_of_the_rate_per_second": {"r²SCAN": 3.4, "HSE06": 3.8, "DD-PBE0": 3.8, "HISS": 3.6, "HSE06, relaxed": 3.7}, "range_in_decades": 0.5, "H's_rate_over_D's": 1.5}, "250 °C": {"prefactor_THz": 70.0, "log10_of_the_rate_per_second": {"r²SCAN": 6.3, "HSE06": 6.7, "DD-PBE0": 6.7, "HISS": 6.6, "HSE06, relaxed": 6.6}, "range_in_decades": 0.3, "H's_rate_over_D's": 1.4}, "400 °C": {"prefactor_THz": 70.0, "log10_of_the_rate_per_second": {"r²SCAN": 8.0, "HSE06": 8.3, "DD-PBE0": 8.3, "HISS": 8.2, "HSE06, relaxed": 8.2}, "range_in_decades": 0.3, "H's_rate_over_D's": 1.3}}}]}, {"charge": "−1", "start": {"hydrogen_is": "H on metal", "hydrogen": [{"nearest_O_Å": 2.465, "its_metals": "In at 1.90 Å (5 O), Nb at 2.12 Å (5 O)", "Bader_charge_e": -0.52}]}, "search": "43 relaxations at neighbouring places, 13 NEBs and 21 saddles", "ionising": "It can give electrons to the conduction band, as it becomes a hydroxyl. In r²SCAN the lowest such way found has its top 0.75 eV over the start. That is only an upper bound, and has no rate, since the band lies well over its true edge at this k-point. That way is lower than any hop that was found at this charge, so in r²SCAN it would probably ionise first.", "hops": [{"hop": "H moves among the metals", "saddles_on_the_way": 2, "H_moves_Å": [2.54], "film's_change": {"furthest_move": "O by 1.92 Å", "move_over_0.5_Å": "4 O", "bonds_broken": "3 In–O", "bonds_made": "4 In–O and 1 Nb–O"}, "saddle": {"its_unstable_mode_moves_most": "O", "hydrogen": [{"nearest_O_Å": 2.018, "its_metals": "Nb at 1.72 Å (6 O), In at 2.14 Å (5 O)", "Bader_charge_e": -0.36}], "moving_O's_metals": "In at 2.16 Å (6 O), Nb at 2.19 Å (6 O), In at 2.19 Å (6 O)", "atoms_within_3.5_Å_of_the_moving_O_xyz": "O 0.00 0.00 0.00; H 0.93 0.77 1.62; In -1.00 0.65 -1.80; Nb -0.46 1.72 1.27; In 0.90 -1.84 0.76; O -1.52 2.11 -0.35; O -1.82 0.55 2.00; O 0.76 0.38 -2.83; O -2.87 -0.20 -0.78; O 1.20 -2.32 -1.44; In -2.54 -1.45 0.91; O -0.99 -2.29 1.94; In 2.55 1.92 -0.33; O 1.06 2.99 0.70; O 1.54 -1.12 2.77", "imaginary_wavenumber_cm⁻¹": 77}, "end": {"hydrogen_is": "H on metal", "hydrogen": [{"nearest_O_Å": 2.173, "its_metals": "Nb at 1.76 Å (6 O), In at 2.42 Å (6 O)", "Bader_charge_e": -0.39}]}, "end_over_the_start_eV": {"r²SCAN": 0.41, "HSE06": 0.56, "DD-PBE0": 0.55, "HISS": 0.74, "HSE06, relaxed": 0.56}, "barrier_eV": {"r²SCAN": 0.96, "HSE06": 1.02, "DD-PBE0": 1.02, "HISS": 1.15, "HSE06, relaxed": 1.04}, "barrier's_range_across_methods": {"eV": 0.19, "percent_of_their_mean": 18}, "repeats": [{"method": "Exact exchange with RPA correlation in our DFT code, on r²SCAN's orbitals, with a screening cutoff of 200 eV and at the same k-point and structures. The program warns of so coarse a mesh, but in one InGaZnO₄ cell a 2×2×2 one moved a level and two barriers by under 0.01 eV (about 1% of a barrier).", "barrier_eV": 0.99}], "zero-point_change_eV": -0.01, "rates": {"100 °C": {"prefactor_THz": 16.0, "log10_of_the_rate_per_second": {"r²SCAN": 0.2, "HSE06": -0.6, "DD-PBE0": -0.6, "HISS": -2.3, "HSE06, relaxed": -0.8}, "range_in_decades": 2.5, "H's_rate_over_D's": 0.7}, "250 °C": {"prefactor_THz": 19.0, "log10_of_the_rate_per_second": {"r²SCAN": 4.0, "HSE06": 3.4, "DD-PBE0": 3.5, "HISS": 2.2, "HSE06, relaxed": 3.3}, "range_in_decades": 1.8, "H's_rate_over_D's": 0.8}, "400 °C": {"prefactor_THz": 22.0, "log10_of_the_rate_per_second": {"r²SCAN": 6.1, "HSE06": 5.7, "DD-PBE0": 5.7, "HISS": 4.8, "HSE06, relaxed": 5.6}, "range_in_decades": 1.4, "H's_rate_over_D's": 0.9}}}]}], "note_on_the_runs": "A run of rough relaxations has up to four, with the time of all and the steps of the longest.", "run_times": ["rough r²SCAN relaxations of a search, in our DFT code, 17 runs (161 atoms): 233 to 1,345 s each on 4 vCPUs (AMD EPYC, Intel Xeon).", "rough r²SCAN bands, with their saddles and descents, in our DFT code, 31 runs (161 atoms): 242 to 4,907 s each on 4 vCPUs (AMD EPYC, Intel Xeon).", "r²SCAN saddle search and single point, in our DFT code, 5 runs (161 atoms): 286 to 874 s each on 8 vCPUs (AMD EPYC, Intel Xeon).", "single points in HSE06, DD-PBE0, HISS, with the search for lower states, in our DFT code, 8 runs (161 atoms): 775 to 1,837 s each on 16 vCPUs (AMD EPYC, Intel Xeon).", "HSE06 saddle search and single point, in our DFT code, 4 runs (161 atoms): 762 to 3,061 s each on 16 vCPUs (AMD EPYC, Intel Xeon).", "r²SCAN relaxation and single point, in our DFT code, 4 runs (161 atoms): 290 to 579 s each on 8 vCPUs (AMD EPYC, Intel Xeon).", "HSE06 relaxation and single point, in our DFT code, 4 runs (161 atoms): 511 to 717 s each on 16 vCPUs (AMD EPYC, Intel Xeon).", "the whole cell's rough r²SCAN force constants, by finite differences, in our DFT code, 7 runs (161 atoms): 161 to 200 s each on one H100.", "single point with r²SCAN, then the RPA, in our DFT code, 4 runs (161 atoms): 89 to 93 s each on one H100.", "single points in r²SCAN, HSE06, DD-PBE0, HISS, with the search for lower states, in our DFT code, 2 runs (161 atoms): 46 to 47 s each on one H100."]}